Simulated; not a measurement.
{"material": "ZrB₁₂ on InAs(001)", "family": "metallic compounds on III–V and II–VI semiconductors", "design": {"semiconductor": "InAs", "face": "(001)", "contact": "ZrB12"}, "name": "ZrB₁₂ on InAs(001)", "semiconductor": "InAs", "semiconductor_face": "(001)", "contact": "ZrB12", "contact_structure": "relaxed from COD 8100741", "contact_space_group": "Fm-3m", "spin": "none, so any magnetic order is left out", "terminating_element": null, "segregated_element": null, "method": "Periodic cells of alternating semiconductor and contact, each with two interfaces and its own orientation of the contact, which takes the strain. The learned potential PET-MAD chose each cell's endings and arrangement. Our DFT code then relaxed all but the semiconductor's middle in r²SCAN (PAW, 480 eV). A barrier joins r²SCAN's Fermi level to the bulk's HSE06 band edges through the electrostatic potential in that middle, with spin–orbit coupling in the valence edge. It and the interface energy are means of the cell's two interfaces. The interface energy is against the bulk semiconductor and the strained contact, whose strain energy is the learned potential's, at the chemical potentials given, which are in the middle of any range that is left free, and against the pure element for any added atoms. That with no reservoir has each cell at the potentials that favour it least, of those that the two crystals allow. A relaxation has settled once its forces are under 0.12 eV/Å and the next step promises under 0.03 eV, or once they are under 0.35 eV/Å and two steps have gained under 0.03 eV.", "check_against_measurements": {"summary": "This method failed its comparison with measurements on such contacts. Against 47 published barriers of cleanly laid contacts on III–V crystals, nearly all pure metals and two on an antimony-covered face, it was 0.30 eV off (root mean square), and 0.19 eV too low on average. The difference between two contacts on one crystal was 0.22 eV off, which is worse than the 0.17 eV of predicting none, though the difference between two semiconductors under one metal did beat that. These compounds, the ordered alloys and interface energies are unchecked. So these values are this method's, and aren't known to be a real contact's.", "properties": {}}, "notes": ["arsenic's chemical potential is against its layers as r²SCAN relaxed them, which lie much further apart than in grey arsenic", "every interface is clean and at 0 K; the search lets the outer 3 to 4 Å of each crystal mix, which for a reactive metal can take up most or all of the contact, as that may be only 11 Å thick", "the search is short and can miss the lowest arrangement, and the barriers have no image lowering or band bending", "the k-mesh is shifted to leave out the zone's centre, so states at a band's very edge aren't sampled; a negative barrier means that the Fermi level lies in the band, and its size is rough", "VASP supplied the band edges' small steps from the k-mesh to the true extrema, and the spin–orbit shift"], "caution": "Some of these results are doubtful; see the notes after them.", "electron_barrier_eV": -0.46, "hole_barrier_eV": 0.71, "hse06_band_gap_eV": 0.25, "interface_energy_J_per_m2": 1.53, "interface_energy_with_no_reservoir_J_per_m2": 2.03, "values_are": "means over the cells", "cells_without_a_result": 0, "barrier_standard_error_eV": 0.1, "barrier_standard_error_is": "from the 0.14 eV by which such a contact's cells usually scatter", "chemical_potentials_against_the_elements_eV": {"In": -0.39, "As": -0.39, "Zr": -1.48, "B": -0.12}, "cells": [{"contact_face": "(111)", "contact_strains_percent": [-0.9, -4.6], "area_angstrom2": 111.9, "formula": "As50B208In42Zr20", "electron_barrier_eV": -0.46, "hole_barrier_eV": 0.71, "interface_energy_J_per_m2": 1.35, "rough_electron_barriers_at_the_semiconductors_upper_and_lower_faces_from_the_field_in_its_middle_eV": [-0.58, -0.33], "k_mesh": [4, 2, 1], "largest_force_eV_per_angstrom": 0.108, "relaxation_settled": true, "thickest_mixed_layer_angstrom": 0.0, "contact_atoms": 228, "contact_atoms_over_3.6_angstrom_from_the_semiconductors": 160, "structure_from_the_learned_potential": {"lattice_angstrom": [[-8.638, 0.0, 0.0], [-4.319, -12.957, 0.0], [-3.618, 0.276, 38.962]], "species": ["B", "B", "B", "B", "B", "B", "B", "B", "B", "B", "B", "B", "B", "B", "B", "B", "B", "B", "B", "B", "B", "B", "B", "B", "B", "B", "B", "B", "B", "B", "B", "B", "B", "B", "B", "B", "B", "B", "B", "B", "B", "B", "B", "B", "B", "Zr", "Zr", "Zr", "Zr", "Zr", "B", "B", "B", "B", "B", "B", "B", "B", "B", "B", "B", "B", "B", "B", "B", "As", "As", "As", "As", "As", "As", "As", "In", "In", "In", "In", "In", "In", "As", "As", "As", "As", "As", "As", "In", "In", "In", "In", "In", "In", "As", "As", "As", "As", "As", "As", "In", "In", "In", "In", "In", "In", "As", "As", "As", "As", "As", "As", "In", "In", "In", "In", "In", "In", "As", "As", "As", "As", "As", "As", "In", "In", "In", "In", "In", "In", "As", "As", "As", "As", "As", "As", "In", "In", "In", "In", "In", "In", "As", "As", "As", "As", "As", "As", "In", "In", "In", "In", "In", "In", "As", "As", "As", "As", "As", "As", "As", "B", "B", "B", "B", "B", "B", "B", "B", "B", "B", "B", "B", "B", "Zr", "Zr", "Zr", "Zr", "Zr", "B", "B", "B", "B", "B", "B", "B", "B", "B", "B", "B", "B", "B", "B", "B", "B", "B", "B", "B", "B", "B", "B", "B", "B", "B", "B", "B", "B", "B", "B", "B", "B", "B", "B", "B", "B", "B", "B", "B", "B", "B", "B", "B", "B", "B", "B", "B", "B", "B", "B", "B", "B", "B", "B", "B", "B", "B", "B", "B", "B", "Zr", "Zr", "Zr", "Zr", "Zr", "B", "B", "B", "B", "B", "B", "B", "B", "B", "B", "B", "B", "B", "B", "B", "B", "B", "B", "B", "B", "B", "B", "B", "B", "B", "B", "B", "B", "B", "B", "B", "B", "B", "B", "B", "B", "B", "B", "B", "B", "B", "B", "B", "B", "B", "B", "B", "B", "B", "B", "B", "B", "B", "B", "B", "B", "B", "B", "B", "B", "Zr", "Zr", "Zr", "Zr", "Zr", "B", "B", "B", "B", "B", "B", "B", "B", "B", "B", "B", "B", "B", "B", "B"], "cartesian_positions_angstrom": [[-5.466, -1.749, -14.51], [-1.157, -2.584, -14.511], [-11.27, -12.043, -14.459], [-2.627, -5.207, -14.516], [-5.498, -6.932, -14.488], [-5.5, -10.383, -14.498], [-8.429, -10.379, -14.469], [-4.071, -2.604, -14.511], [-8.393, -1.728, -14.521], [-2.647, -6.863, -14.475], [-11.283, -10.38, -14.492], [-8.414, -6.92, -14.513], [-9.821, -9.494, -14.509], [-9.83, -7.762, -14.49], [-4.094, -7.772, -14.472], [-4.108, -9.507, -14.42], [-2.648, -0.036, -14.498], [-6.945, -4.299, -14.504], [-12.719, -12.944, -14.481], [-4.09, -4.339, -14.47], [-6.962, -7.823, -14.46], [-9.8, -4.316, -14.51], [-6.968, -9.498, -14.49], [-2.626, -1.705, -14.474], [-5.514, -0.014, -14.529], [-8.407, -5.186, -14.456], [-6.938, -2.626, -14.467], [-8.438, -12.117, -14.462], [-5.5, -12.11, -14.422], [-5.489, -5.202, -14.483], [-2.1, -2.643, -13.032], [-10.828, -7.743, -13.012], [-10.826, -9.515, -13.018], [-6.411, -1.681, -13.034], [-6.434, -6.898, -13.015], [-6.45, -10.415, -13.021], [-7.916, -0.863, -13.022], [-3.596, -3.473, -13.019], [-3.684, -8.631, -12.929], [-2.127, -4.422, -13.007], [-10.771, -12.857, -12.991], [-7.964, -6.069, -13.001], [-7.978, -11.252, -12.991], [-6.487, -5.112, -12.966], [-6.495, -12.201, -12.943], [-8.433, -8.651, -12.613], [-4.065, -0.904, -12.593], [-8.388, -3.446, -12.613], [-4.051, -6.06, -12.58], [-4.051, -11.203, -12.578], [-8.976, -1.039, -11.784], [-4.65, -3.308, -11.773], [-4.681, -8.653, -11.526], [-6.09, -7.731, -11.576], [-6.097, -9.572, -11.587], [-6.09, -4.137, -11.569], [-1.778, -0.213, -11.546], [-8.828, -11.068, -11.546], [-8.819, -6.23, -11.556], [-10.363, -7.027, -11.534], [-10.364, -10.253, -11.543], [-10.316, -5.241, -11.534], [-10.324, -12.047, -11.52], [-1.656, -2.014, -11.52], [-5.964, -2.327, -11.527], [-10.63, -8.64, -10.203], [-7.359, -6.916, -10.181], [-7.36, -10.383, -10.182], [-2.058, -3.719, -10.146], [-6.39, -0.619, -10.138], [-6.474, -4.722, -9.688], [-6.484, -12.578, -9.67], [-8.668, -8.645, -8.374], [-8.479, 0.03, -8.403], [-4.154, -4.362, -8.41], [-8.747, -4.191, -8.352], [-4.445, -0.145, -8.345], [-4.263, -8.645, -8.778], [-8.678, -6.434, -6.856], [-8.628, -2.08, -6.829], [-4.275, -6.596, -6.98], [-4.309, -2.259, -6.828], [-8.677, -10.855, -6.856], [-4.274, -10.692, -6.979], [-6.478, -10.797, -5.344], [-6.478, -6.478, -5.344], [-10.797, -10.797, -5.344], [-2.16, -6.478, -5.344], [-2.16, -2.16, -5.344], [-6.478, -2.16, -5.344], [-6.478, -8.638, -3.818], [-6.478, -4.319, -3.818], [-10.797, -8.638, -3.818], [-2.16, -4.319, -3.818], [-2.16, 0.0, -3.818], [-6.478, 0.0, -3.818], [0.0, 0.0, -2.29], [-4.319, -8.638, -2.29], [-4.319, 0.0, -2.29], [-8.638, -8.638, -2.29], [-8.638, -4.319, -2.29], [-4.319, -4.319, -2.29], [-4.319, -10.797, -0.764], [-4.319, -6.478, -0.764], [-8.638, -10.797, -0.764], [-8.638, -6.478, -0.764], [-8.638, -2.16, -0.764], [-4.319, -2.16, -0.764], [-6.478, -2.16, 0.764], [-10.797, -10.797, 0.764], [-2.16, -2.16, 0.764], [-6.478, -10.797, 0.764], [-6.478, -6.478, 0.764], [-10.797, -6.478, 0.764], [-6.478, 0.0, 2.29], [-10.797, -8.638, 2.29], [-2.16, 0.0, 2.29], [-6.478, -8.638, 2.29], [-6.478, -4.319, 2.29], [-2.16, -4.319, 2.29], [-4.319, -4.319, 3.818], [-4.319, 0.0, 3.818], [-8.638, -4.319, 3.818], [0.0, 0.0, 3.818], [-4.319, -8.638, 3.818], [-8.638, -8.638, 3.818], [-4.319, -2.16, 5.344], [-8.638, -10.797, 5.344], [-8.638, -2.16, 5.344], [-4.319, -10.797, 5.344], [-4.319, -6.478, 5.344], [-8.638, -6.478, 5.344], [-2.156, -6.389, 6.825], [-2.143, -2.184, 6.895], [-6.483, -6.453, 6.882], [-6.508, -2.18, 6.876], [-10.808, -10.82, 6.797], [-6.462, -10.822, 6.839], [-10.696, -8.62, 8.223], [-6.36, -8.662, 8.35], [-10.919, -12.928, 8.374], [-6.429, -12.954, 8.427], [-2.193, -4.338, 8.506], [-6.53, -4.303, 8.508], [-8.709, -12.859, 9.714], [-8.585, -9.001, 9.695], [-4.117, -8.454, 9.766], [-4.378, -4.177, 10.063], [-8.69, -4.603, 10.091], [-4.331, -12.679, 10.081], [-8.548, -10.953, 11.455], [-4.468, -6.486, 11.497], [-8.604, -2.061, 11.498], [-4.254, -1.817, 11.554], [-8.468, -7.214, 11.58], [-4.267, -10.309, 11.602], [-10.136, -4.75, 12.538], [-2.954, -6.176, 12.842], [-7.202, -2.872, 12.829], [-2.87, -0.885, 12.869], [-7.136, -8.279, 12.902], [-10.047, -6.924, 12.91], [-5.634, -9.265, 12.934], [-5.608, -7.487, 12.978], [-1.3, -1.558, 12.974], [-5.655, -2.164, 12.989], [-11.469, -10.793, 13.019], [-9.821, -11.025, 13.148], [-5.895, -12.849, 13.236], [-5.961, -3.878, 13.213], [-7.625, -5.969, 13.95], [-7.72, -0.635, 13.961], [-7.556, -10.91, 13.964], [-3.371, -3.066, 13.956], [-3.426, -8.362, 14.019], [-8.071, -8.458, 14.329], [-3.703, -0.561, 14.333], [-3.74, -5.787, 14.32], [-9.545, -9.486, 14.343], [-9.448, -12.458, 14.355], [-8.001, -3.181, 14.328], [-5.242, -4.887, 14.338], [-9.611, -7.654, 14.373], [-3.754, -10.949, 14.39], [-5.251, -11.822, 14.384], [-5.28, -1.311, 14.391], [-5.266, -10.05, 14.41], [-9.482, -4.089, 14.377], [-5.253, -6.663, 14.426], [-0.903, -2.331, 14.421], [-10.519, -12.675, 15.764], [-10.545, -9.269, 15.805], [-3.289, -4.903, 15.826], [-7.586, -12.666, 15.83], [-7.61, -4.078, 15.841], [-7.64, -9.269, 15.868], [-9.086, -6.689, 15.847], [-1.871, -4.08, 15.829], [-7.626, -7.551, 15.835], [-11.942, -11.832, 15.861], [-9.057, -5.019, 15.802], [-3.309, -6.645, 15.825], [-6.198, -4.913, 15.848], [-3.279, -1.444, 15.837], [-4.745, -3.987, 15.817], [-7.597, -2.323, 15.81], [-10.562, -7.545, 15.873], [-4.749, -2.308, 15.874], [-6.192, -11.812, 15.926], [-4.757, -12.731, 15.827], [-6.238, -6.653, 15.892], [-6.212, -1.432, 15.872], [-11.961, -10.097, 15.904], [-1.896, -2.34, 15.884], [-6.231, -10.083, 15.883], [-4.776, -9.193, 15.887], [-4.769, -7.522, 15.914], [-9.066, -1.449, 15.876], [-9.082, -10.163, 15.929], [-9.06, -11.817, 15.987], [-8.633, -4.17, 17.316], [-4.206, -1.476, 17.355], [-4.37, -11.847, 17.316], [-8.609, -9.333, 17.399], [-4.215, -6.599, 17.348], [-1.454, -3.25, 17.35], [-5.691, -0.482, 17.296], [-5.813, -10.859, 17.398], [-10.094, -8.457, 17.336], [-5.768, -5.733, 17.355], [-8.537, -2.394, 17.304], [-8.436, -12.688, 17.39], [-4.301, -10.042, 17.372], [-8.56, -7.557, 17.35], [-4.299, -4.82, 17.329], [-6.218, -8.35, 17.732], [-10.492, -5.816, 17.682], [-6.176, -3.151, 17.696], [-1.828, -0.669, 17.719], [-10.561, -10.978, 17.744], [-6.679, -5.5, 18.777], [-2.365, -3.461, 18.788], [-6.674, -0.362, 18.672], [-6.678, -10.707, 18.868], [-10.996, -8.675, 18.779], [-8.35, -5.034, 18.798], [-3.586, -2.233, 18.795], [-12.624, -12.793, 18.679], [-8.339, -10.222, 18.869], [-3.58, -7.425, 18.74], [-7.919, -6.723, 18.748], [-4.028, -3.943, 18.815], [-7.933, -1.554, 18.673], [-7.897, -11.94, 18.863], [-4.029, -9.108, 18.789], [-6.301, -6.792, 19.892], [-1.817, -3.867, 20.439], [-6.274, -1.57, 19.854], [-6.273, -11.923, 20.076], [-10.422, -9.021, 20.437], [-6.13, -5.11, 20.43], [-2.03, -2.166, 19.898], [-10.457, -12.786, 20.243], [-6.127, -10.226, 20.472], [-10.612, -7.361, 19.865], [-9.013, -4.768, 20.437], [-4.889, -2.539, 19.895], [-4.743, -12.605, 20.234], [-9.032, -9.984, 20.486], [-4.858, -7.698, 19.89], [-7.511, -4.051, 20.011], [-3.574, -1.488, 20.438], [-11.84, -11.814, 19.894], [-7.541, -9.227, 20.101], [-3.463, -6.635, 20.28], [-7.802, -7.52, 20.297], [-3.212, -4.93, 20.049], [-7.759, -2.348, 20.217], [-7.805, -12.704, 20.462], [-11.74, -10.077, 19.906], [-9.189, -6.45, 19.887], [-4.704, -4.204, 20.449], [-9.181, -1.346, 19.872], [-9.166, -11.712, 20.068], [-4.643, -9.402, 20.438], [-6.982, -6.542, 21.523], [-3.086, -4.137, 21.592], [-6.991, -1.369, 21.481], [-6.999, -11.719, 21.65], [-11.72, -9.33, 21.541], [-8.646, -6.059, 21.548], [-4.318, -2.898, 21.544], [-8.638, -0.826, 21.476], [-8.635, -11.2, 21.654], [-4.311, -8.107, 21.539], [-7.408, -4.841, 21.568], [-2.648, -2.454, 21.554], [-11.686, -12.594, 21.494], [-7.382, -10.007, 21.658], [-2.645, -7.618, 21.507], [-4.833, -10.896, 22.622], [-9.134, -8.399, 22.637], [-4.816, -5.759, 22.618], [-9.103, -3.197, 22.615], [-4.804, -0.566, 22.616], [-5.23, -8.316, 22.97], [-9.55, -5.832, 22.977], [-5.226, -3.144, 22.966], [-0.861, -0.685, 22.945], [-9.61, -11.048, 23.026], [-6.703, -7.414, 22.995], [-2.457, -4.951, 22.994], [-6.693, -2.239, 22.961], [-6.626, -12.662, 23.025], [-11.105, -10.087, 22.985], [-6.782, -9.177, 23.03], [-2.382, -6.735, 22.983], [-6.768, -4.026, 22.975], [-2.368, -1.514, 22.979], [-11.16, -11.85, 22.978]]}, "structure_relaxed_in_r2scan": {"lattice_angstrom": [[-8.638, 0.0, 0.0], [-4.319, -12.957, 0.0], [-3.597, 0.253, 38.981]], "species": ["B", "B", "B", "B", "B", "B", "B", "B", "B", "B", "B", "B", "B", "B", "B", "B", "B", "B", "B", "B", "B", "B", "B", "B", "B", "B", "B", "B", "B", "B", "B", "B", "B", "B", "B", "B", "B", "B", "B", "B", "B", "B", "B", "B", "B", "Zr", "Zr", "Zr", "Zr", "Zr", "B", "B", "B", "B", "B", "B", "B", "B", "B", "B", "B", "B", "B", "B", "B", "As", "As", "As", "As", "As", "As", "As", "In", "In", "In", "In", "In", "In", "As", "As", "As", "As", "As", "As", "In", "In", "In", "In", "In", "In", "As", "As", "As", "As", "As", "As", "In", "In", "In", "In", "In", "In", "As", "As", "As", "As", "As", "As", "In", "In", "In", "In", "In", "In", "As", "As", "As", "As", "As", "As", "In", "In", "In", "In", "In", "In", "As", "As", "As", "As", "As", "As", "In", "In", "In", "In", "In", "In", "As", "As", "As", "As", "As", "As", "In", "In", "In", "In", "In", "In", "As", "As", "As", "As", "As", "As", "As", "B", "B", "B", "B", "B", "B", "B", "B", "B", "B", "B", "B", "B", "Zr", "Zr", "Zr", "Zr", "Zr", "B", "B", "B", "B", "B", "B", "B", "B", "B", "B", "B", "B", "B", "B", "B", "B", "B", "B", "B", "B", "B", "B", "B", "B", "B", "B", "B", "B", "B", "B", "B", "B", "B", "B", "B", "B", "B", "B", "B", "B", "B", "B", "B", "B", "B", "B", "B", "B", "B", "B", "B", "B", "B", "B", "B", "B", "B", "B", "B", "B", "Zr", "Zr", "Zr", "Zr", "Zr", "B", "B", "B", "B", "B", "B", "B", "B", "B", "B", "B", "B", "B", "B", "B", "B", "B", "B", "B", "B", "B", "B", "B", "B", "B", "B", "B", "B", "B", "B", "B", "B", "B", "B", "B", "B", "B", "B", "B", "B", "B", "B", "B", "B", "B", "B", "B", "B", "B", "B", "B", "B", "B", "B", "B", "B", "B", "B", "B", "B", "Zr", "Zr", "Zr", "Zr", "Zr", "B", "B", "B", "B", "B", "B", "B", "B", "B", "B", "B", "B", "B", "B", "B"], "cartesian_positions_angstrom": [[-5.44, -1.729, -14.503], [-1.12, -2.569, -14.494], [-11.23, -12.026, -14.479], [-2.608, -5.207, -14.512], [-5.453, -6.926, -14.484], [-5.458, -10.366, -14.506], [-8.404, -10.369, -14.487], [-4.057, -2.586, -14.49], [-8.361, -1.716, -14.5], [-2.606, -6.855, -14.493], [-11.244, -10.372, -14.508], [-8.378, -6.914, -14.512], [-9.787, -9.486, -14.527], [-9.783, -7.753, -14.484], [-4.053, -7.76, -14.467], [-4.069, -9.497, -14.42], [-2.61, -0.044, -14.46], [-6.921, -4.285, -14.482], [-12.69, -12.922, -14.467], [-4.075, -4.333, -14.468], [-6.922, -7.819, -14.468], [-9.781, -4.304, -14.496], [-6.935, -9.49, -14.491], [-2.603, -1.704, -14.46], [-5.465, -0.002, -14.47], [-8.388, -5.169, -14.454], [-6.907, -2.615, -14.445], [-8.391, -12.114, -14.459], [-5.467, -12.094, -14.419], [-5.467, -5.196, -14.474], [-2.078, -2.643, -13.027], [-10.798, -7.737, -13.028], [-10.786, -9.504, -13.038], [-6.389, -1.662, -13.021], [-6.42, -6.893, -13.022], [-6.423, -10.401, -13.028], [-7.895, -0.847, -13.004], [-3.578, -3.468, -13.014], [-3.653, -8.626, -12.918], [-2.111, -4.412, -13.017], [-10.757, -12.841, -12.994], [-7.945, -6.054, -13.009], [-7.952, -11.224, -13.003], [-6.463, -5.118, -12.966], [-6.467, -12.174, -12.944], [-8.399, -8.648, -12.62], [-4.044, -0.881, -12.563], [-8.373, -3.453, -12.598], [-4.013, -6.045, -12.569], [-4.009, -11.173, -12.578], [-8.951, -1.033, -11.767], [-4.614, -3.313, -11.748], [-4.662, -8.639, -11.51], [-6.085, -7.722, -11.596], [-6.084, -9.561, -11.603], [-6.065, -4.139, -11.574], [-1.767, -0.201, -11.558], [-8.787, -11.087, -11.57], [-8.787, -6.189, -11.581], [-10.347, -7.006, -11.551], [-10.339, -10.248, -11.556], [-10.315, -5.244, -11.544], [-10.317, -12.016, -11.53], [-1.633, -2.009, -11.513], [-5.929, -2.315, -11.526], [-10.49, -8.626, -10.191], [-7.338, -6.878, -10.173], [-7.33, -10.396, -10.168], [-2.096, -3.724, -10.137], [-6.396, -0.59, -10.127], [-6.482, -4.669, -9.663], [-6.467, -12.6, -9.65], [-8.55, -8.636, -8.387], [-8.474, 0.039, -8.365], [-4.176, -4.359, -8.365], [-8.762, -4.205, -8.352], [-4.431, -0.112, -8.348], [-4.236, -8.642, -8.946], [-8.675, -6.436, -6.844], [-8.633, -2.092, -6.82], [-4.273, -6.628, -6.992], [-4.313, -2.227, -6.819], [-8.674, -10.836, -6.844], [-4.271, -10.652, -6.991], [-6.478, -10.797, -5.344], [-6.478, -6.478, -5.344], [-10.797, -10.797, -5.344], [-2.16, -6.478, -5.344], [-2.16, -2.16, -5.344], [-6.478, -2.16, -5.344], [-6.478, -8.638, -3.818], [-6.478, -4.319, -3.818], [-10.797, -8.638, -3.818], [-2.16, -4.319, -3.818], [-2.16, 0.0, -3.818], [-6.478, 0.0, -3.818], [0.0, 0.0, -2.29], [-4.319, -8.638, -2.29], [-4.319, 0.0, -2.29], [-8.638, -8.638, -2.29], [-8.638, -4.319, -2.29], [-4.319, -4.319, -2.29], [-4.319, -10.797, -0.764], [-4.319, -6.478, -0.764], [-8.638, -10.797, -0.764], [-8.638, -6.478, -0.764], [-8.638, -2.16, -0.764], [-4.319, -2.16, -0.764], [-6.478, -2.16, 0.764], [-10.797, -10.797, 0.764], [-2.16, -2.16, 0.764], [-6.478, -10.797, 0.764], [-6.478, -6.478, 0.764], [-10.797, -6.478, 0.764], [-6.478, 0.0, 2.29], [-10.797, -8.638, 2.29], [-2.16, 0.0, 2.29], [-6.478, -8.638, 2.29], [-6.478, -4.319, 2.29], [-2.16, -4.319, 2.29], [-4.319, -4.319, 3.818], [-4.319, 0.0, 3.818], [-8.638, -4.319, 3.818], [0.0, 0.0, 3.818], [-4.319, -8.638, 3.818], [-8.638, -8.638, 3.818], [-4.319, -2.16, 5.344], [-8.638, -10.797, 5.344], [-8.638, -2.16, 5.344], [-4.319, -10.797, 5.344], [-4.319, -6.478, 5.344], [-8.638, -6.478, 5.344], [-2.153, -6.386, 6.846], [-2.139, -2.194, 6.924], [-6.484, -6.459, 6.901], [-6.512, -2.173, 6.899], [-10.809, -10.824, 6.816], [-6.462, -10.831, 6.858], [-10.675, -8.62, 8.225], [-6.365, -8.668, 8.358], [-10.986, -12.922, 8.39], [-6.484, -12.96, 8.446], [-2.162, -4.348, 8.543], [-6.52, -4.304, 8.519], [-8.776, -12.877, 9.756], [-8.581, -9.019, 9.744], [-4.107, -8.46, 9.763], [-4.362, -4.211, 10.077], [-8.638, -4.571, 10.168], [-4.4, -12.641, 10.129], [-8.575, -10.969, 11.45], [-4.435, -6.492, 11.494], [-8.576, -2.049, 11.518], [-4.27, -1.867, 11.536], [-8.416, -7.197, 11.562], [-4.257, -10.289, 11.606], [-10.113, -4.736, 12.566], [-2.912, -6.189, 12.846], [-7.162, -2.884, 12.823], [-2.83, -0.961, 12.825], [-7.095, -8.286, 12.94], [-9.987, -6.916, 12.918], [-5.602, -9.27, 12.953], [-5.56, -7.481, 13.016], [-1.262, -1.58, 13.036], [-5.605, -2.212, 13.051], [-11.466, -10.827, 13.023], [-9.816, -10.994, 13.169], [-6.008, -12.833, 13.274], [-6.008, -3.946, 13.243], [-7.592, -5.95, 13.969], [-7.637, -0.643, 14.007], [-7.535, -10.898, 13.964], [-3.315, -3.094, 13.986], [-3.355, -8.382, 14.021], [-8.03, -8.444, 14.368], [-3.617, -0.56, 14.339], [-3.696, -5.767, 14.32], [-9.52, -9.462, 14.34], [-9.402, -12.49, 14.34], [-7.944, -3.23, 14.349], [-5.186, -4.871, 14.361], [-9.579, -7.655, 14.389], [-3.735, -10.989, 14.38], [-5.225, -11.866, 14.392], [-5.212, -1.327, 14.406], [-5.211, -10.063, 14.427], [-9.441, -4.094, 14.393], [-5.196, -6.66, 14.451], [-0.836, -2.34, 14.457], [-10.451, -12.683, 15.768], [-10.503, -9.283, 15.809], [-3.25, -4.897, 15.837], [-7.525, -12.666, 15.846], [-7.555, -4.097, 15.868], [-7.58, -9.265, 15.895], [-9.049, -6.696, 15.865], [-1.839, -4.074, 15.83], [-7.576, -7.547, 15.859], [-11.871, -11.849, 15.834], [-9.018, -5.031, 15.825], [-3.267, -6.641, 15.831], [-6.151, -4.924, 15.866], [-3.216, -1.455, 15.846], [-4.705, -3.978, 15.865], [-7.562, -2.338, 15.827], [-10.533, -7.545, 15.888], [-4.698, -2.304, 15.911], [-6.143, -11.812, 15.947], [-4.698, -12.731, 15.867], [-6.191, -6.657, 15.912], [-6.177, -1.45, 15.859], [-11.913, -10.115, 15.901], [-1.838, -2.34, 15.923], [-6.176, -10.084, 15.898], [-4.718, -9.192, 15.893], [-4.719, -7.526, 15.922], [-9.017, -1.444, 15.884], [-9.031, -10.162, 15.924], [-8.992, -11.803, 15.96], [-8.58, -4.166, 17.325], [-4.113, -1.475, 17.378], [-4.241, -11.8, 17.314], [-8.566, -9.338, 17.4], [-4.18, -6.598, 17.364], [-1.422, -3.289, 17.366], [-5.625, -0.577, 17.291], [-5.741, -10.877, 17.4], [-10.052, -8.462, 17.347], [-5.713, -5.742, 17.376], [-8.558, -2.379, 17.313], [-8.416, -12.685, 17.385], [-4.254, -10.023, 17.379], [-8.523, -7.568, 17.364], [-4.248, -4.818, 17.355], [-6.165, -8.349, 17.749], [-10.457, -5.833, 17.714], [-6.16, -3.078, 17.768], [-1.737, -0.625, 17.797], [-10.511, -11.047, 17.782], [-6.624, -5.536, 18.788], [-2.303, -3.435, 18.818], [-6.595, -0.585, 18.628], [-6.623, -10.739, 18.846], [-10.946, -8.644, 18.786], [-8.281, -5.043, 18.791], [-3.544, -2.233, 18.832], [-12.403, -12.684, 18.662], [-8.273, -10.209, 18.862], [-3.569, -7.43, 18.752], [-7.907, -6.734, 18.745], [-3.954, -3.962, 18.841], [-8.059, -1.498, 18.655], [-7.857, -11.937, 18.848], [-3.97, -9.12, 18.814], [-6.238, -6.807, 19.935], [-1.76, -3.904, 20.432], [-6.143, -1.511, 20.037], [-6.281, -11.957, 20.036], [-10.389, -9.028, 20.435], [-6.072, -5.139, 20.434], [-1.965, -2.201, 20.004], [-10.451, -12.674, 20.078], [-6.083, -10.243, 20.441], [-10.56, -7.361, 19.914], [-8.945, -4.759, 20.424], [-4.816, -2.518, 19.992], [-4.787, -12.682, 20.084], [-8.995, -9.97, 20.458], [-4.81, -7.705, 19.935], [-7.415, -4.091, 19.978], [-3.505, -1.475, 20.445], [-11.921, -11.765, 20.085], [-7.502, -9.226, 20.142], [-3.413, -6.632, 20.279], [-7.737, -7.536, 20.274], [-3.177, -4.941, 20.124], [-7.61, -2.402, 20.09], [-7.818, -12.703, 20.448], [-11.734, -10.072, 19.99], [-9.134, -6.459, 19.932], [-4.674, -4.203, 20.442], [-9.106, -1.468, 20.066], [-9.135, -11.655, 20.008], [-4.624, -9.398, 20.439], [-6.964, -6.561, 21.541], [-2.968, -4.131, 21.656], [-7.103, -1.485, 21.544], [-6.991, -11.762, 21.649], [-11.648, -9.321, 21.585], [-8.608, -6.006, 21.58], [-4.275, -2.976, 21.612], [-8.616, -0.608, 21.548], [-8.605, -11.184, 21.64], [-4.279, -8.138, 21.576], [-7.337, -4.839, 21.578], [-2.647, -2.42, 21.628], [-11.443, -12.668, 21.556], [-7.292, -10.039, 21.671], [-2.626, -7.604, 21.536], [-4.738, -11.019, 22.581], [-9.08, -8.418, 22.626], [-4.758, -5.762, 22.619], [-9.054, -3.162, 22.609], [-4.783, -0.606, 22.625], [-5.19, -8.302, 22.996], [-9.501, -5.852, 23.01], [-5.206, -3.147, 23.008], [-0.822, -0.605, 23.003], [-9.535, -11.03, 23.035], [-6.67, -7.423, 23.007], [-2.395, -4.966, 23.039], [-6.701, -2.278, 23.004], [-6.634, -12.672, 23.044], [-11.05, -10.115, 23.007], [-6.724, -9.185, 23.043], [-2.336, -6.745, 23.005], [-6.725, -4.049, 23.004], [-2.3, -1.501, 23.031], [-11.037, -11.893, 23.026]]}}, {"contact_face": "(110)", "contact_strains_percent": [1.2, -4.6], "area_angstrom2": 111.9, "formula": "As55B182In48Zr18", "electron_barrier_eV": -0.46, "hole_barrier_eV": 0.71, "interface_energy_J_per_m2": 1.7, "k_mesh": [4, 2, 1], "largest_force_eV_per_angstrom": 0.13, "relaxation_settled": true, "thickest_mixed_layer_angstrom": 0.0, "contact_atoms": 200, "contact_atoms_over_3.6_angstrom_from_the_semiconductors": 127, "structure_from_the_learned_potential": {"lattice_angstrom": [[8.638, 0.0, 0.0], [0.0, 12.957, 0.0], [-0.476, 0.675, 39.856]], "species": ["Zr", "Zr", "Zr", "B", "B", "B", "B", "B", "B", "B", "B", "B", "B", "B", "B", "B", "B", "B", "B", "B", "B", "B", "B", "B", "B", "B", "B", "B", "B", "B", "B", "B", "B", "B", "B", "B", "B", "B", "B", "Zr", "Zr", "Zr", "B", "B", "B", "B", "B", "As", "As", "As", "As", "As", "As", "In", "In", "In", "In", "In", "In", "As", "As", "As", "As", "As", "As", "In", "In", "In", "In", "In", "In", "As", "As", "As", "As", "As", "As", "In", "In", "In", "In", "In", "In", "As", "As", "As", "As", "As", "As", "In", "In", "In", "In", "In", "In", "As", "As", "As", "As", "As", "As", "In", "In", "In", "In", "In", "In", "As", "As", "As", "As", "As", "As", "In", "In", "In", "In", "In", "In", "As", "As", "As", "As", "As", "As", "In", "In", "In", "In", "In", "In", "As", "As", "As", "As", "As", "As", "In", "In", "In", "In", "In", "In", "As", "As", "As", "As", "As", "As", "As", "B", "B", "B", "Zr", "Zr", "Zr", "B", "B", "B", "B", "B", "B", "B", "B", "B", "B", "B", "B", "B", "B", "B", "B", "B", "B", "B", "B", "B", "B", "B", "B", "B", "B", "B", "B", "B", "B", "Zr", "B", "B", "B", "B", "B", "B", "Zr", "Zr", "B", "B", "B", "B", "B", "B", "B", "B", "B", "B", "B", "B", "B", "B", "B", "B", "B", "B", "B", "B", "B", "B", "B", "B", "B", "B", "B", "B", "B", "B", "B", "B", "B", "B", "B", "B", "Zr", "Zr", "Zr", "B", "B", "B", "B", "B", "B", "B", "B", "B", "B", "B", "B", "B", "B", "B", "B", "B", "B", "B", "B", "B", "B", "B", "B", "B", "B", "B", "B", "B", "B", "B", "B", "B", "B", "B", "B", "Zr", "Zr", "Zr", "B", "B", "B", "B", "B", "B", "B", "B", "B", "B", "B", "B", "B", "B", "B", "B", "B", "B", "B", "B", "B", "B", "B", "B", "B", "B", "B", "B", "B", "B"], "cartesian_positions_angstrom": [[0.612, 8.492, -16.772], [6.488, 12.389, -16.947], [3.626, 3.909, -16.31], [1.623, 0.299, -16.715], [2.562, 11.878, -16.704], [8.334, 3.249, -16.712], [7.505, 4.718, -16.723], [5.508, 7.626, -16.621], [4.523, 8.99, -16.639], [7.889, 10.44, -15.988], [4.96, 1.862, -16.006], [2.271, 5.944, -15.857], [0.074, 0.297, -15.852], [4.077, 11.941, -15.82], [5.068, 10.494, -15.804], [7.802, 1.807, -15.814], [2.123, 1.727, -15.805], [1.207, 3.234, -15.789], [5.052, 6.147, -15.768], [2.985, 8.943, -15.738], [8.022, 6.148, -15.753], [2.035, 10.438, -15.743], [6.048, 4.704, -15.743], [7.019, 7.645, -15.677], [4.692, 0.4, -15.112], [8.123, 11.851, -14.981], [6.36, 1.742, -15.021], [2.498, 7.456, -14.971], [5.559, 3.237, -14.98], [3.548, 1.718, -14.994], [6.526, 10.648, -14.958], [7.423, 9.154, -14.94], [0.631, 1.754, -14.926], [3.578, 10.473, -14.898], [0.579, 10.467, -14.921], [0.818, 6.059, -14.936], [3.682, 6.166, -14.831], [6.56, 6.155, -14.822], [1.734, 4.585, -14.796], [2.031, 12.564, -14.434], [7.948, 3.919, -14.415], [4.973, 8.256, -14.356], [6.798, 12.08, -13.879], [3.16, 4.418, -13.834], [5.917, 0.55, -13.807], [4.147, 3.057, -13.936], [5.885, 2.447, -13.518], [1.155, 7.335, -13.346], [8.661, 9.441, -13.181], [4.015, 1.068, -13.032], [0.511, 1.54, -12.886], [3.835, 10.404, -12.868], [4.104, 5.958, -12.743], [6.707, 6.063, -12.173], [6.369, 10.894, -11.779], [6.852, 2.18, -11.471], [2.299, 2.274, -11.173], [1.834, 10.72, -11.255], [2.224, 6.624, -11.076], [6.431, 8.501, -10.366], [6.453, 12.951, -10.016], [6.67, 4.375, -10.013], [2.094, -0.02, -9.8], [2.217, 4.396, -9.715], [2.08, 8.722, -9.612], [4.496, 8.635, -8.476], [8.352, 8.615, -8.456], [4.352, 12.925, -8.388], [8.52, 12.92, -8.359], [4.514, 4.342, -8.388], [8.637, 4.328, -8.273], [4.338, 2.159, -6.905], [4.354, 6.504, -6.9], [4.356, 10.761, -6.895], [-0.013, 2.128, -6.859], [-0.025, 6.519, -6.862], [-0.043, 10.749, -6.889], [6.478, 10.797, -5.344], [6.478, 2.16, -5.344], [6.478, 6.478, -5.344], [2.16, 10.797, -5.344], [2.16, 2.16, -5.344], [2.16, 6.478, -5.344], [6.478, 0.0, -3.818], [6.478, 4.319, -3.818], [6.478, 8.638, -3.818], [2.16, 0.0, -3.818], [2.16, 4.319, -3.818], [2.16, 8.638, -3.818], [0.0, 8.638, -2.29], [0.0, 0.0, -2.29], [0.0, 4.319, -2.29], [4.319, 8.638, -2.29], [4.319, 0.0, -2.29], [4.319, 4.319, -2.29], [0.0, 10.797, -0.764], [0.0, 2.16, -0.764], [0.0, 6.478, -0.764], [4.319, 10.797, -0.764], [4.319, 2.16, -0.764], [4.319, 6.478, -0.764], [2.16, 6.478, 0.764], [2.16, 10.797, 0.764], [2.16, 2.16, 0.764], [6.478, 6.478, 0.764], [6.478, 10.797, 0.764], [6.478, 2.16, 0.764], [2.16, 8.638, 2.29], [2.16, 0.0, 2.29], [2.16, 4.319, 2.29], [6.478, 8.638, 2.29], [6.478, 0.0, 2.29], [6.478, 4.319, 2.29], [4.319, 4.319, 3.818], [4.319, 8.638, 3.818], [4.319, 0.0, 3.818], [0.0, 4.319, 3.818], [0.0, 8.638, 3.818], [0.0, 0.0, 3.818], [4.319, 6.478, 5.344], [4.319, 10.797, 5.344], [4.319, 2.16, 5.344], [0.0, 6.478, 5.344], [0.0, 10.797, 5.344], [0.0, 2.16, 5.344], [6.494, 2.289, 6.85], [6.482, 6.438, 6.833], [6.473, 10.792, 6.885], [2.156, 2.146, 6.878], [2.153, 6.433, 6.877], [2.164, 10.792, 6.799], [2.071, 8.666, 8.325], [6.297, 0.099, 8.312], [2.049, 12.891, 8.379], [6.331, 8.56, 8.389], [6.745, 4.396, 8.486], [2.095, 4.277, 8.495], [4.43, 4.246, 9.691], [8.433, 0.122, 9.796], [8.518, 8.5, 9.863], [4.131, 8.407, 10.018], [4.145, 12.948, 9.963], [0.137, 4.623, 10.47], [1.719, 6.818, 11.346], [4.778, 2.208, 11.349], [7.374, 10.937, 11.366], [4.915, 10.713, 11.373], [5.234, 6.125, 11.585], [2.031, 10.454, 11.618], [1.104, 1.046, 11.928], [2.225, 12.408, 12.374], [7.806, 3.923, 12.483], [7.025, 5.389, 12.504], [3.103, 4.637, 12.952], [0.147, 8.905, 12.944], [5.934, 0.305, 12.948], [7.491, 6.8, 13.363], [7.386, 2.457, 13.302], [1.64, 2.558, 13.348], [4.577, 11.132, 13.394], [1.705, 6.769, 13.413], [4.502, 2.382, 13.395], [7.456, 11.054, 13.431], [0.69, 3.924, 13.403], [4.754, 6.892, 13.528], [8.312, 1.04, 13.428], [2.626, 9.683, 13.51], [3.42, 12.444, 13.553], [5.5, 5.28, 13.558], [1.792, 11.207, 13.619], [6.363, 8.044, 13.612], [2.174, 8.252, 14.312], [3.224, 6.832, 14.273], [3.021, 2.468, 14.261], [5.001, 3.863, 14.317], [1.176, 5.328, 14.311], [0.204, 6.796, 14.362], [5.933, 11.109, 14.337], [7.881, 12.584, 14.28], [6.003, 2.412, 14.288], [6.839, 9.592, 14.29], [3.944, 0.944, 14.329], [0.288, 11.15, 14.335], [0.215, 2.442, 14.347], [3.266, 10.91, 14.48], [6.152, 6.586, 14.509], [7.472, 4.42, 14.903], [2.671, 5.383, 15.253], [8.363, 9.688, 15.221], [5.467, 0.995, 15.25], [0.654, 8.294, 15.2], [3.512, 3.918, 15.232], [6.412, 12.575, 15.238], [4.575, 8.925, 15.045], [1.529, 0.527, 15.214], [3.297, 10.834, 16.202], [6.239, 6.473, 16.205], [0.208, 2.471, 16.04], [0.303, 11.152, 16.107], [3.202, 6.91, 16.067], [6.008, 2.488, 16.071], [5.932, 11.161, 16.163], [0.283, 6.948, 16.215], [3.046, 2.424, 16.059], [6.818, 9.623, 16.093], [1.142, 5.366, 16.122], [3.949, 0.925, 16.124], [7.909, 12.572, 16.102], [2.038, 8.243, 16.216], [4.971, 3.911, 16.169], [3.393, 12.442, 16.936], [6.305, 8.132, 16.887], [0.72, 3.913, 16.935], [2.472, 9.622, 17.204], [5.311, 5.341, 17.146], [8.415, 1.0, 16.963], [1.771, 11.22, 16.921], [4.684, 6.955, 16.857], [7.401, 2.456, 16.97], [4.634, 11.247, 17.222], [7.549, 6.964, 17.228], [1.664, 2.394, 16.955], [7.434, 11.094, 16.998], [1.738, 6.757, 17.11], [4.526, 2.396, 16.996], [2.143, 12.432, 18.15], [5.04, 8.148, 18.064], [7.881, 3.938, 17.842], [4.137, 9.593, 17.725], [6.975, 5.342, 17.621], [1.259, 0.928, 17.922], [0.113, 9.11, 17.557], [3.041, 4.389, 17.672], [6.062, 0.457, 17.754], [7.308, 11.162, 18.684], [1.539, 6.952, 18.824], [4.545, 2.484, 18.685], [4.45, 10.796, 18.921], [7.341, 6.453, 18.936], [1.706, 2.447, 18.716], [1.622, 10.782, 18.606], [4.469, 6.498, 18.554], [7.394, 2.466, 18.734], [2.926, 9.614, 18.952], [5.743, 5.352, 18.862], [8.384, 0.991, 18.754], [3.808, 12.446, 18.651], [6.726, 8.122, 18.598], [0.779, 3.936, 18.73], [8.009, 12.499, 19.586], [2.481, 8.096, 19.815], [5.065, 3.925, 19.626], [7.159, 9.594, 19.471], [1.463, 5.329, 19.547], [4.126, 0.963, 19.53], [5.921, 10.828, 19.716], [0.17, 6.468, 19.847], [3.093, 2.456, 19.597], [0.172, 10.856, 19.48], [3.047, 6.418, 19.498], [6.002, 2.416, 19.614], [2.945, 11.248, 19.642], [5.825, 6.98, 19.602], [0.233, 2.476, 19.636], [6.441, 12.455, 20.362], [0.777, 8.095, 20.233], [3.588, 3.87, 20.71], [8.51, 9.501, 20.517], [2.678, 5.307, 20.828], [5.567, 0.931, 20.464], [4.548, 9.056, 20.894], [7.407, 4.35, 20.596], [1.624, 0.423, 20.651], [3.05, 11.107, 21.351], [6.031, 6.854, 21.324], [0.192, 2.438, 21.329], [0.277, 11.062, 21.294], [3.229, 6.946, 21.221], [5.98, 2.38, 21.389], [5.961, 11.099, 21.395], [0.383, 6.97, 21.526], [3.006, 2.345, 21.318], [6.932, 9.628, 21.297], [1.006, 5.343, 21.267], [4.075, 0.974, 21.353], [7.917, 12.518, 21.326], [1.979, 8.122, 21.509], [5.147, 3.943, 21.387], [3.584, 12.562, 22.243], [6.467, 8.289, 22.265], [0.67, 3.915, 22.213], [2.537, 9.602, 22.288], [5.525, 5.382, 22.257], [8.346, 0.96, 22.198], [1.599, 11.094, 22.291], [4.577, 6.895, 22.253], [7.368, 2.409, 22.276], [4.549, 11.095, 22.265], [7.542, 6.918, 22.308], [1.654, 2.44, 22.262], [7.443, 11.082, 22.211], [1.899, 6.503, 22.258], [4.433, 2.58, 22.184]]}, "structure_relaxed_in_r2scan": {"lattice_angstrom": [[8.638, 0.0, 0.0], [0.0, 12.957, 0.0], [-0.393, 0.742, 39.882]], "species": ["Zr", "Zr", "Zr", "B", "B", "B", "B", "B", "B", "B", "B", "B", "B", "B", "B", "B", "B", "B", "B", "B", "B", "B", "B", "B", "B", "B", "B", "B", "B", "B", "B", "B", "B", "B", "B", "B", "B", "B", "B", "Zr", "Zr", "Zr", "B", "B", "B", "B", "B", "As", "As", "As", "As", "As", "As", "In", "In", "In", "In", "In", "In", "As", "As", "As", "As", "As", "As", "In", "In", "In", "In", "In", "In", "As", "As", "As", "As", "As", "As", "In", "In", "In", "In", "In", "In", "As", "As", "As", "As", "As", "As", "In", "In", "In", "In", "In", "In", "As", "As", "As", "As", "As", "As", "In", "In", "In", "In", "In", "In", "As", "As", "As", "As", "As", "As", "In", "In", "In", "In", "In", "In", "As", "As", "As", "As", "As", "As", "In", "In", "In", "In", "In", "In", "As", "As", "As", "As", "As", "As", "In", "In", "In", "In", "In", "In", "As", "As", "As", "As", "As", "As", "As", "B", "B", "B", "Zr", "Zr", "Zr", "B", "B", "B", "B", "B", "B", "B", "B", "B", "B", "B", "B", "B", "B", "B", "B", "B", "B", "B", "B", "B", "B", "B", "B", "B", "B", "B", "B", "B", "B", "Zr", "B", "B", "B", "B", "B", "B", "Zr", "Zr", "B", "B", "B", "B", "B", "B", "B", "B", "B", "B", "B", "B", "B", "B", "B", "B", "B", "B", "B", "B", "B", "B", "B", "B", "B", "B", "B", "B", "B", "B", "B", "B", "B", "B", "B", "B", "Zr", "Zr", "Zr", "B", "B", "B", "B", "B", "B", "B", "B", "B", "B", "B", "B", "B", "B", "B", "B", "B", "B", "B", "B", "B", "B", "B", "B", "B", "B", "B", "B", "B", "B", "B", "B", "B", "B", "B", "B", "Zr", "Zr", "Zr", "B", "B", "B", "B", "B", "B", "B", "B", "B", "B", "B", "B", "B", "B", "B", "B", "B", "B", "B", "B", "B", "B", "B", "B", "B", "B", "B", "B", "B", "B"], "cartesian_positions_angstrom": [[0.641, 8.446, -16.799], [6.504, 12.366, -16.97], [3.597, 3.76, -16.466], [1.626, 0.226, -16.712], [2.579, 11.826, -16.698], [8.321, 3.198, -16.722], [7.488, 4.657, -16.719], [5.518, 7.621, -16.672], [4.548, 8.969, -16.678], [7.904, 10.386, -16.01], [4.96, 1.84, -16.003], [2.328, 5.902, -15.867], [0.074, 0.241, -15.876], [4.117, 11.911, -15.853], [5.1, 10.465, -15.832], [7.801, 1.739, -15.836], [2.119, 1.647, -15.798], [1.212, 3.16, -15.831], [5.087, 6.151, -15.793], [3.015, 8.914, -15.784], [8.03, 6.092, -15.78], [2.046, 10.388, -15.76], [6.036, 4.685, -15.738], [7.021, 7.573, -15.728], [4.755, 0.359, -15.15], [8.12, 11.806, -15.004], [6.362, 1.699, -15.023], [2.56, 7.466, -14.99], [5.542, 3.194, -14.996], [3.545, 1.643, -14.993], [6.547, 10.602, -15.002], [7.426, 9.078, -14.986], [0.625, 1.695, -14.927], [3.598, 10.453, -14.936], [0.592, 10.404, -14.944], [0.822, 5.957, -14.96], [3.734, 6.232, -14.848], [6.579, 6.125, -14.822], [1.764, 4.508, -14.838], [1.998, 12.508, -14.44], [7.956, 3.898, -14.42], [5.018, 8.247, -14.361], [6.874, 12.0, -13.806], [3.128, 4.304, -13.833], [5.982, 0.487, -13.846], [4.143, 2.968, -13.898], [5.852, 2.406, -13.501], [1.175, 7.29, -13.43], [8.645, 9.361, -13.214], [4.082, 0.987, -13.041], [0.498, 1.475, -12.876], [3.838, 10.465, -12.904], [4.125, 5.839, -12.778], [6.735, 6.029, -12.247], [6.389, 10.945, -11.784], [6.866, 2.257, -11.476], [2.32, 2.293, -11.27], [1.848, 10.662, -11.271], [2.229, 6.597, -11.163], [6.433, 8.542, -10.38], [6.44, 13.008, -10.009], [6.657, 4.425, -9.994], [2.108, -0.016, -9.863], [2.22, 4.386, -9.748], [2.103, 8.663, -9.622], [4.518, 8.637, -8.497], [8.36, 8.606, -8.486], [4.334, 12.93, -8.396], [8.544, 12.93, -8.394], [4.508, 4.338, -8.389], [8.645, 4.316, -8.292], [4.326, 2.158, -6.883], [4.348, 6.51, -6.889], [4.348, 10.764, -6.889], [-0.008, 2.123, -6.849], [-0.018, 6.514, -6.856], [-0.038, 10.752, -6.896], [6.478, 10.797, -5.344], [6.478, 2.16, -5.344], [6.478, 6.478, -5.344], [2.16, 10.797, -5.344], [2.16, 2.16, -5.344], [2.16, 6.478, -5.344], [6.478, 0.0, -3.818], [6.478, 4.319, -3.818], [6.478, 8.638, -3.818], [2.16, 0.0, -3.818], [2.16, 4.319, -3.818], [2.16, 8.638, -3.818], [0.0, 8.638, -2.29], [0.0, 0.0, -2.29], [0.0, 4.319, -2.29], [4.319, 8.638, -2.29], [4.319, 0.0, -2.29], [4.319, 4.319, -2.29], [0.0, 10.797, -0.764], [0.0, 2.16, -0.764], [0.0, 6.478, -0.764], [4.319, 10.797, -0.764], [4.319, 2.16, -0.764], [4.319, 6.478, -0.764], [2.16, 6.478, 0.764], [2.16, 10.797, 0.764], [2.16, 2.16, 0.764], [6.478, 6.478, 0.764], [6.478, 10.797, 0.764], [6.478, 2.16, 0.764], [2.16, 8.638, 2.29], [2.16, 0.0, 2.29], [2.16, 4.319, 2.29], [6.478, 8.638, 2.29], [6.478, 0.0, 2.29], [6.478, 4.319, 2.29], [4.319, 4.319, 3.818], [4.319, 8.638, 3.818], [4.319, 0.0, 3.818], [0.0, 4.319, 3.818], [0.0, 8.638, 3.818], [0.0, 0.0, 3.818], [4.319, 6.478, 5.344], [4.319, 10.797, 5.344], [4.319, 2.16, 5.344], [0.0, 6.478, 5.344], [0.0, 10.797, 5.344], [0.0, 2.16, 5.344], [6.492, 2.249, 6.868], [6.485, 6.449, 6.863], [6.473, 10.786, 6.91], [2.159, 2.174, 6.904], [2.149, 6.434, 6.904], [2.164, 10.784, 6.817], [2.064, 8.664, 8.344], [6.307, 0.074, 8.352], [2.114, 12.9, 8.374], [6.303, 8.568, 8.435], [6.771, 4.369, 8.462], [2.102, 4.292, 8.56], [4.48, 4.282, 9.725], [8.499, 0.102, 9.781], [8.508, 8.548, 9.91], [4.087, 8.423, 10.098], [4.153, 12.939, 10.07], [0.145, 4.574, 10.544], [1.815, 6.832, 11.357], [4.969, 2.221, 11.307], [7.458, 10.981, 11.371], [4.977, 10.685, 11.381], [5.329, 6.143, 11.606], [2.09, 10.557, 11.527], [1.136, 1.129, 11.889], [2.299, 12.496, 12.306], [7.889, 4.0, 12.585], [7.111, 5.505, 12.663], [3.158, 4.691, 12.948], [0.247, 8.971, 12.923], [6.067, 0.35, 12.933], [7.626, 6.946, 13.351], [7.494, 2.516, 13.366], [1.736, 2.627, 13.329], [4.649, 11.225, 13.386], [1.837, 6.812, 13.417], [4.615, 2.419, 13.367], [7.542, 11.073, 13.439], [0.776, 3.976, 13.451], [4.883, 7.005, 13.593], [8.426, 1.068, 13.46], [2.631, 9.767, 13.5], [3.486, 12.56, 13.486], [5.521, 5.32, 13.585], [1.813, 11.286, 13.54], [6.392, 8.083, 13.663], [2.225, 8.316, 14.296], [3.347, 6.917, 14.298], [3.124, 2.528, 14.228], [5.062, 3.874, 14.326], [1.257, 5.404, 14.331], [0.335, 6.901, 14.369], [6.022, 11.162, 14.295], [7.991, 12.61, 14.312], [6.098, 2.439, 14.294], [6.889, 9.616, 14.334], [4.025, 1.001, 14.328], [0.367, 11.169, 14.334], [0.353, 2.446, 14.392], [3.274, 11.057, 14.409], [6.328, 6.537, 14.466], [7.563, 4.405, 15.04], [2.763, 5.444, 15.24], [8.43, 9.702, 15.236], [5.571, 1.008, 15.194], [0.762, 8.358, 15.256], [3.573, 3.964, 15.224], [6.5, 12.581, 15.238], [4.556, 9.156, 15.177], [1.717, 0.271, 15.387], [3.232, 11.119, 16.093], [6.341, 6.507, 16.194], [0.307, 2.465, 16.068], [0.358, 11.148, 16.1], [3.32, 6.922, 16.087], [6.047, 2.478, 16.078], [6.028, 11.111, 16.09], [0.355, 6.978, 16.226], [3.141, 2.445, 16.056], [6.918, 9.603, 16.114], [1.239, 5.437, 16.112], [4.15, 1.011, 16.156], [7.979, 12.573, 16.126], [2.248, 8.322, 16.148], [5.036, 3.933, 16.167], [3.712, 12.557, 17.008], [6.366, 8.144, 16.911], [0.84, 3.959, 16.909], [2.765, 9.667, 17.05], [5.42, 5.356, 17.121], [8.436, 1.011, 16.976], [1.758, 11.15, 16.974], [4.79, 6.985, 16.88], [7.445, 2.449, 16.942], [4.674, 11.059, 17.01], [7.643, 6.992, 17.238], [1.78, 2.468, 16.961], [7.509, 11.071, 16.983], [1.843, 6.861, 17.077], [4.588, 2.48, 17.046], [2.207, 12.576, 17.888], [5.144, 8.14, 18.157], [7.974, 3.939, 17.73], [4.27, 9.596, 17.962], [7.069, 5.354, 17.605], [1.307, 1.02, 17.863], [0.363, 9.17, 17.694], [3.126, 4.47, 17.648], [6.087, 0.356, 17.828], [7.51, 11.121, 18.655], [1.631, 6.942, 18.798], [4.615, 2.531, 18.738], [4.674, 11.101, 18.775], [7.448, 6.462, 18.921], [1.786, 2.487, 18.728], [1.752, 11.048, 18.727], [4.567, 6.509, 18.58], [7.463, 2.505, 18.709], [2.81, 9.607, 18.868], [5.822, 5.34, 18.85], [8.459, 1.039, 18.748], [3.696, 12.58, 18.789], [6.825, 8.122, 18.618], [0.854, 3.968, 18.697], [8.009, 12.571, 19.554], [2.495, 8.129, 19.772], [5.168, 3.953, 19.685], [7.154, 9.607, 19.498], [1.528, 5.341, 19.559], [4.134, 1.044, 19.61], [6.069, 11.043, 19.619], [0.257, 6.506, 19.827], [3.149, 2.53, 19.635], [0.346, 11.071, 19.571], [3.133, 6.455, 19.503], [6.102, 2.469, 19.625], [3.191, 11.128, 19.692], [5.936, 6.946, 19.608], [0.295, 2.537, 19.617], [6.525, 12.566, 20.459], [0.828, 8.136, 20.268], [3.655, 3.904, 20.746], [8.592, 9.588, 20.456], [2.763, 5.345, 20.822], [5.623, 1.012, 20.496], [4.658, 9.147, 20.753], [7.447, 4.498, 20.735], [1.748, 0.281, 20.538], [3.189, 11.079, 21.374], [6.138, 6.862, 21.323], [0.247, 2.51, 21.308], [0.374, 11.075, 21.345], [3.324, 6.976, 21.22], [6.065, 2.462, 21.406], [6.058, 11.132, 21.361], [0.441, 6.958, 21.52], [3.06, 2.378, 21.373], [7.059, 9.653, 21.31], [1.118, 5.362, 21.303], [4.131, 1.005, 21.388], [8.042, 12.569, 21.32], [2.088, 8.167, 21.489], [5.189, 3.992, 21.459], [3.662, 12.568, 22.243], [6.568, 8.315, 22.248], [0.747, 3.937, 22.223], [2.638, 9.623, 22.291], [5.574, 5.441, 22.304], [8.484, 1.02, 22.173], [1.721, 11.119, 22.294], [4.68, 6.984, 22.222], [7.442, 2.446, 22.281], [4.67, 11.128, 22.269], [7.614, 6.905, 22.306], [1.694, 2.439, 22.28], [7.537, 11.129, 22.214], [1.984, 6.565, 22.263], [4.52, 2.569, 22.221]]}}], "notes_on_the_results": {"notes": ["in cells 1 and 2 the two interfaces together are rich in the semiconductor's anions, as the search could choose among a face's endings and add atoms; a real contact with fewer to draw on could have another barrier", "at electron barriers under 0.11 eV the Fermi level is inside r²SCAN's own conduction band, whose electrons may hold the barrier up", "the search could add or remove atoms at the chemical potentials given, as if from a reservoir, and the interface energy includes what that gained; had the two crystals been their only source, with pure elements left over, the same cells would give 2.03 J/m², or less if those elements reacted in turn"]}, "run_times": ["structure search with the learned potential PET-MAD, 2 runs (303 to 320 atoms): 1,677 to 1,925 s each on 16 vCPUs (AMD EPYC).", "r²SCAN relaxation in our DFT code, 2 runs (303 to 320 atoms): 560 to 1,354 s each on 60 vCPUs (AMD EPYC, Intel Xeon).", "r²SCAN single point in our DFT code (320 atoms): 1,190 s on 60 vCPUs (Intel Xeon).", "r²SCAN single point in our DFT code (303 atoms): 267 s on 60 vCPUs (Intel Xeon)."]}